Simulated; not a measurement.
{"fragment": "O2", "formula": "O2", "covered_by": "CO*, 6 in the cell, or 6.0 a nm²", "face": "Rh(111)", "about": "Part of a network of reactions for the thermal atomic layer deposition of Rh on itself. The slab was cut from the crystal at rev-vdW-DF2's lattice (a = 3.811 Å), and is 6.6 Å thick, with its lowest 50% of atoms held. In rev-vdW-DF2's tests of this slab with Cl, CO and an adatom, a finer k-mesh than the energies' moved an energy of adsorption by up to 0.01 eV (0.6%), a wider cell (where the site was the same) by 0.04 eV (2.1%), and more held layers by 0.06 eV (3.0%), where the percentages are of those energies' mean size. The clean slab has no moment in rev-vdW-DF2, but r²SCAN+rVV10 has a magnetic state that is 3 meV an atom lower, which isn't used.", "method": "Plane-wave PAW DFT in our DFT code. rev-vdW-DF2 made the structures and vibrations, from starts that learned potentials proposed, and r²SCAN+rVV10, optB88-vdW and RPBE are single points on those structures. optB88-vdW is close kin to rev-vdW-DF2, so their agreement shows little. RPBE has no dispersion, so it binds large fragments too weakly, to the slab and to each other. A star marks what is adsorbed. Energies are electronic, with no zero-point energy unless they say so. PET-MAD ran with D3 dispersion. The slab is Rh64, with its lowest 32 atoms held, in a cell of 1.01 nm² by 22.5 Å, with a dipole correction. Its k-mesh is 2×2 shifted for structures and 3×3 shifted for energies, which are extrapolated from a Gaussian smearing of 0.2 eV. Each energy had a search for lower electronic states. rev-vdW-DF2's also tested for a magnet, and the other methods have spin only where it found one. In a bond or a structure the slab's atoms are marked (s) and the layer's (l), and z is from the slab's highest atom under the layer alone. Atoms count as bonded within 1.22 times the sum of their covalent radii plus 0.1 Å, and hollows of different stacking aren't told apart. Wavenumbers are with the slab held still, so by the reduced mass the stretch of a bond to one of its atoms is too low, by up to about half where that atom is much the lighter. The layer is held still too, so the stretch of a heavy atom's bond to one of its light atoms can be several times too low. The layer's copies are spectators, and whatever the equation names is added to them. Every structure has that same count, which stay whole on the slab but are arranged anew, and its energy is taken against the layer alone, as its own search arranged it, which needn't be the lowest way. What is added can squeeze the spectators into the rest of a small cell, which can cost more than on a wide face at this coverage. Only a metal atom that is added, bare or in a complex, may bond to spectators, and not if one of its ligands is their like. Any other bond to one counts as another species, and so as another step. Whether such a layer would form, or last at a process's temperature, isn't tested here.", "the_layer_alone_in_rev-vdW-DF2": {"copies_by_their_bonds": {"C to 3 Rh": 6}}, "known_errors": ["Against 9 binding energies of H, O and small molecules on Ru, Rh and Ir, derived from measurements, the mean absolute error was 0.33 eV (29% of the mean size) in rev-vdW-DF2, 0.49 (43%) in r²SCAN+rVV10, 0.33 (29%) in optB88-vdW and 0.29 (25%) in RPBE. In rev-vdW-DF2, all of them were too strong. RPBE's error is mostly that of NH₃ and two alkanes, which it binds too weakly or not at all. In rev-vdW-DF2, 7 differences between them of over 0.2 eV (0.61 on average) were 25% off, and 100% had the right sign. So rev-vdW-DF2 missed our pass mark (0.2 eV and 25%, with differences under 50% off and 85% right in sign). Trends between faces are barely tested. No measured case had a halogen, a precursor or a large ligand, or was on Mo or a compound.", "That check is of clean faces. Among spectators only two values were checked, water's binding among O on Ru and CO's barrier to burning among O on Rh (with 0.44 of a layer, against the measured 0.5), and the mean absolute error was 0.18 eV (20% of the mean size) in rev-vdW-DF2, 0.33 (37%) in r²SCAN+rVV10, 0.18 (21%) in optB88-vdW and 0.27 (30%) in RPBE. These are too few for a pass.", "A lower arrangement may exist. A fragment that is no step's reactant has seldom had such a start.", "Of 161 random states and tops on covered faces, a search twice as long from another seed found one lower by over 0.1 eV for 29 (18%), by 1.12 eV at most, and only a higher one for 25. It found one for 1 of the 2 that had none.", "In 14 random cases with no spin in the narrower cells, VASP's r²SCAN+rVV10 gave the saddles' heights over their two ends within 0.008 eV of this program's on average (1.0% of their mean size), and 0.04 eV at worst."], "search": "The learned potential PET-MAD relaxed 56 starts, and then 48 changes to the lowest. The starts brought the free molecule down onto the layer or into a hole in it, or took its poses from the clean face, so a lower form may lie behind a barrier. Another learned potential relaxed the lowest again. DFT relaxed 5 of the proposed structures.", "reaction": "O2(g) → O2*", "its_energy_eV": {"covered": {"rev-vdW-DF2": -1.48, "r²SCAN+rVV10": -1.5, "optB88-vdW": -1.56, "RPBE": -0.67, "range": "0.89 eV, 68% of their mean size (0.08 eV without RPBE)", "signs": "agree"}, "clean": {"rev-vdW-DF2": -1.7, "r²SCAN+rVV10": -1.71, "optB88-vdW": -1.73, "RPBE": -0.92}}, "rise_from_the_clean_face_eV": {"rev-vdW-DF2": 0.22, "r²SCAN+rVV10": 0.22, "optB88-vdW": 0.17, "RPBE": 0.25, "range": "0.08 eV, 37% of their mean size (0.05 eV without RPBE)", "signs": "agree"}, "in_rev-vdW-DF2": {"bonded": "O to 2 Rh; O to 1 Rh", "bonded_on_the_clean_face": "O to 2 Rh; O to 1 Rh", "bonds_to_the_slab_Å": {"O1–Rh(s)": [2.09, 2.13], "O2–Rh(s)": [1.97]}, "own_bonds_Å": {"O1–O2": 1.41}, "bader_charge_e": -0.67, "bader_charges_e": {"O1": -0.36, "O2": -0.31}, "work_function_eV": {"the_layer_alone": 6.9, "with_it": 6.87}, "wavenumbers_cm-1": "147 217 290 389 474 725", "to_the_nearest_spectators_Å": ["O2–C(l) 3.51", "O1–C(l) 3.76", "O2–C(l) 4.00"], "structure_Å": "O1 0.00 0.00 1.53; O2 -1.20 0.70 1.76; Rh(s) 0.91 0.94 -0.10; Rh(s) -0.38 -1.31 -0.11; Rh(s) -1.78 1.04 -0.09; C(l) -4.46 -0.54 1.33; C(l) -1.80 -3.29 1.83; C(l) 0.86 4.10 1.33"}, "doubts": ["Some of these results are doubtful; see the notes after them."], "notes_on_the_results": {"doubts": ["In rev-vdW-DF2 1 of 3 starts of O2* on the clean face didn't stay as they were. The lowest of those became 2 O*, 2.59 eV below the given state, which may be short-lived."]}, "run_times": ["a search for a fragment's layers with the learned potential PET-MAD (104 atoms): 1,546 s on 16 vCPUs (AMD EPYC).", "anneals by molecular dynamics, and relaxations with a learned potential, and not DFT (76 atoms): 81 s on one shared H100.", "relaxations with a learned potential, and not DFT, 2 runs (76 to 78 atoms): 2 s each on one shared H100.", "rev-vdW-DF2 relaxation of a slab in our DFT code, 9 runs (76 to 78 atoms): 43 to 362 s each on 16 vCPUs (AMD EPYC, Intel Xeon).", "rev-vdW-DF2 single point on a slab in our DFT code, with a search for lower electronic states, 4 runs (76 to 78 atoms): 33 to 343 s each on 16 vCPUs (AMD EPYC).", "a search for a fragment's poses with the learned potential PET-MAD (66 atoms): 126 s on 16 vCPUs (AMD EPYC).", "a search for a fragment's poses among spectators with the learned potential PET-MAD (78 atoms): 239 s on 16 vCPUs (Intel Xeon).", "r²SCAN+rVV10 single point on a slab in our DFT code, with a search for lower electronic states, 2 runs (76 to 78 atoms): 174 to 191 s each on 16 vCPUs (AMD EPYC, Intel Xeon).", "optB88-vdW single point on a slab in our DFT code, with a search for lower electronic states, 2 runs (76 to 78 atoms): 56 to 74 s each on 16 vCPUs (AMD EPYC, Intel Xeon).", "RPBE single point on a slab in our DFT code, with a search for lower electronic states, 2 runs (76 to 78 atoms): 45 to 51 s each on 16 vCPUs (AMD EPYC, Intel Xeon).", "rev-vdW-DF2 force constants of an adsorbate by finite differences in our DFT code (78 atoms): 129 s on 16 vCPUs (AMD EPYC)."]}